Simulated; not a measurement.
{"formula": "TmOI", "space_group": "P4/nmm", "property": "point defect", "of": {"defect": "Zr on Tm's site"}, "method": {"name": "HSE06 supercell at one k-point, with the atoms held where r²SCAN+rVV10 left them after a search in PBEsol, and corrected for its size", "program": "VASP 6.6.1, with our DFT code for the band gap and the permittivities, and pydefect 0.10.1 for the correction"}, "notes": ["Charges from +1 to −1 were calculated, in a supercell of 48 atoms whose images lie 10.9 Å apart. There, at one mean-value k-point, away from Γ, VASP relaxed eight defect structures with PBEsol, and then, with r²SCAN+rVV10, the best at each charge that the defect held. A relaxation stops, often at its first step in the second functional, once it is predicted to gain under 4 meV more in the first or 8 meV in the second, and that gain is counted. One that runs out of steps may have up to 50 meV left. The size correction (after Kumagai and Oba) uses a static permittivity of 5.8 to 15.6 by axis.", "Where Zr has a partly filled d or f shell, its levels are less sure, since its structures and spins come from semilocal functionals, and a hybrid too can misplace such a shell.", "Only the nearest neighbours are listed, so longer bonds may be left out.", "The remaining notes are on the crystal's structure and ground state.", "Tm is calculated as trivalent, with its 4f electrons held in the core, so their moment and levels are left out. Its PAW file is pslibrary's, regenerated with an added f projector that was set by agreement with VASP.", "Tm's empty 4f level may really lie below the conduction band, and narrow the gap.", "The gap in r²SCAN+rVV10 is usually too narrow, unless a real 4f level lies inside it.", "With spin–orbit coupling a gap in r²SCAN+rVV10 is usually too narrow, so it needn't be nearer the real one than the gap without.", "The ground state's values with spin–orbit coupling are our DFT code's without it, plus the changes that VASP finds in r²SCAN, since our DFT code can't add it with our PAW files that hold 4f electrons in the core."], "caution": "Some of these results are doubtful; see the notes after them.", "values": {"host_band_gap_eV": 4.27, "stable_charges": [1, 0], "transition_levels": [{"charges": "+1/0", "above_valence_band_eV": 3.0, "below_conduction_band_eV": 1.28}]}, "structure": {"origin_choice": 2, "cell": {"a": 3.85, "c": 9.156}, "sites": [["Tm", "2c", 0.25, 0.25, 0.1155], ["O", "2a", 0.75, 0.25, 0], ["I", "2c", 0.25, 0.25, 0.6786]], "relaxed_in": "r²SCAN+rVV10", "starting_structure": "a measured one from the Crystallography Open Database"}, "ground_state": {"method": "r²SCAN+rVV10", "program": "our DFT code", "energy_above_hull_meV_per_atom": 0, "magnetic_order_without_4f_moments": "none"}, "notes_on_the_results": {"notes": ["VASP then ran HSE06 on three of the defect's structures and on the perfect cell, with the atoms held. Those are the states that were stable in r²SCAN or might become so, with any other spin that lay lowest in PBEsol but that neither of the two could hold, and the hybrid hasn't tested any other charge. The valence-band top is the perfect cell's highest level, moved by r²SCAN's step from its k-point to the true top, and the gap of 4.3 eV is HSE06's by our DFT code. These values leave out spin–orbit coupling, which narrows the ground state's gap by 0.22 eV. The 4f electrons of Tm are held in the core, so any band edge, level or trapping that they would bring is left out.", "As the Fermi level rises through the gap, the defect's charge goes from +1 to 0. (+1/0) lies 3.00 eV above the valence-band top and 1.28 eV below the conduction-band bottom. No negative state was found to be stable in the gap (though the crossing (0/−1) lies only 0.36 eV inside the conduction band).", "Counting from the valence-band top, the study from r²SCAN+rVV10's energies, in the same gap, has (+1/0) at 2.94 eV.", "At a charge of +1, it has 4 O at 2.09 Å, where Tm had 4 O at 2.20 Å. At a charge of 0, with one unpaired electron and 90% of the atoms' spin on one Zr, it has 4 O at 2.16 Å, where Tm had 4 O at 2.20 Å.", "HSE06 often makes so wide a gap too narrow, by a few tenths of an eV or, in the widest, by over 2 eV, so levels may lie further from one edge or both than is given, and one just inside the true gap may be missed.", "The remaining notes are on the crystal's structure and ground state.", "Learned potentials relaxed some other structures of this formula and put them higher, and DFT didn't calculate them, so one may still be lower.", "The ground state's band edges weren't searched for again with spin–orbit coupling, so its gap with that may be too wide."], "on_the_method": {"known_error": "Twenty donors' levels were 0.13 eV from measured ones on average, but the eight deeper than 0.1 eV were 0.3 off and the worst 1.2."}}, "run_times": {"this_property": ["Our DFT code, r²SCAN single point, 2 runs (6 atoms): 8 s (294 k-points) and 10 s (72 k-points) on 4 vCPUs (Intel Xeon).", "Our DFT code, r²SCAN single point with band energies, 3 runs (6 atoms): from 6 s (72 k-points, bands at 13 k-points) to 8 s (72 k-points, bands at 65 k-points) on 4 vCPUs (Intel Xeon), summing to 20 s.", "Our DFT code, HSE06 single point with band energies (6 atoms, 36 k-points, bands at 1 k-point): 10 s on 16 vCPUs (AMD EPYC).", "Our DFT code, r²SCAN DFPT Γ-point phonons, permittivity and Born charges with their ground state (6 atoms, 72 k-points, 480-point k-mesh for the field's response in a reduced basis, 1,536-point k-mesh for the sum of the electric susceptibility): 11 min on 4 vCPUs (Intel Xeon).", "pydefect, finite-size charge corrections, 10 runs: 1 to 2 s each on 4 vCPUs, summing to 19 s.", "Its runs, timed or not, include those on the perfect crystal, and the semilocal search for the defect's structures."]}}